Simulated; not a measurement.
{"formula": "C6H8O6U", "space_group": "P-1", "property": "electric field gradients and quadrupole couplings", "method": {"name": "r²SCAN+rVV10", "program": "dft", "known_error": "In our tests on 74 crystals, 83 quadrupole couplings of various elements lay typically 10% from the measured ones, and within 25% four times in five, though small ones can be far off."}, "notes": ["The gradients are for atoms at rest. Vzz is the tensor's principal value of largest size. A coupling is the size of eQVzz/h, for the isotope's tabulated quadrupole moment Q (Stone, IAEA, INDC(NDS)-0833, 2021). A site's number counts its element's sites in the structure's order. The gradients are calculated with harder PAW data than usual, which can change the gradients at elements other than U by about a tenth.", "Spin–orbit coupling is left out, which can move the gradients at and beside U. In our tests it moved some heavy elements' by next to nothing, and Bi's in Bi₂Se₃ by over half.", "Our tests had no ²H. Where water or a CH₃, NH₃ or NH₄ group turns, a measured coupling is an average, and can be far smaller.", "The remaining notes are on the crystal's structure and ground state.", "The gap in r²SCAN+rVV10 is typically 20 to 30% too narrow, by our tests.", "With spin–orbit coupling a gap in r²SCAN+rVV10 is usually too narrow, so it needn't be nearer the real one than the gap without."], "caution": "Some of these results are doubtful; see the notes after them.", "values": {"sites": {"U": {"Vzz_1e21_V_per_m2": 102, "asymmetry": 0.04, "Vzz_axis": "towards a neighbouring O"}, "H1": {"Vzz_1e21_V_per_m2": 2.64, "asymmetry": 0.04, "isotope": "2H", "quadrupole_coupling_size_MHz": 0.183, "highest_NQR_line_MHz": 0.139}, "H2": {"Vzz_1e21_V_per_m2": 2.61, "asymmetry": 0.04, "isotope": "2H", "quadrupole_coupling_size_MHz": 0.18, "highest_NQR_line_MHz": 0.137}, "H3": {"Vzz_1e21_V_per_m2": 2.6, "asymmetry": 0.05, "isotope": "2H", "quadrupole_coupling_size_MHz": 0.18, "highest_NQR_line_MHz": 0.137}, "H4": {"Vzz_1e21_V_per_m2": 2.61, "asymmetry": 0.03, "isotope": "2H", "quadrupole_coupling_size_MHz": 0.181, "highest_NQR_line_MHz": 0.137}, "H5": {"Vzz_1e21_V_per_m2": 2.59, "asymmetry": 0.04, "isotope": "2H", "quadrupole_coupling_size_MHz": 0.179, "highest_NQR_line_MHz": 0.136}, "H6": {"Vzz_1e21_V_per_m2": 2.53, "asymmetry": 0.05, "isotope": "2H", "quadrupole_coupling_size_MHz": 0.175, "highest_NQR_line_MHz": 0.134}, "H7": {"Vzz_1e21_V_per_m2": 2.62, "asymmetry": 0.02, "isotope": "2H", "quadrupole_coupling_size_MHz": 0.181, "highest_NQR_line_MHz": 0.136}, "H8": {"Vzz_1e21_V_per_m2": 2.57, "asymmetry": 0.02, "isotope": "2H", "quadrupole_coupling_size_MHz": 0.178, "highest_NQR_line_MHz": 0.134}, "C1": {"Vzz_1e21_V_per_m2": 0.84, "asymmetry": 0.86}, "C2": {"Vzz_1e21_V_per_m2": 5.26, "asymmetry": 0.45}, "C3": {"Vzz_1e21_V_per_m2": 5.05, "asymmetry": 0.57}, "C4": {"Vzz_1e21_V_per_m2": 1.15, "asymmetry": 0.78}, "C5": {"Vzz_1e21_V_per_m2": 0.92, "asymmetry": 0.94}, "C6": {"Vzz_1e21_V_per_m2": -0.77, "asymmetry": 0.81}, "O1": {"Vzz_1e21_V_per_m2": -11.2, "asymmetry": 0.79, "isotope": "17O", "quadrupole_coupling_size_MHz": 6.92, "highest_NQR_line_MHz": 1.89}, "O2": {"Vzz_1e21_V_per_m2": 10.4, "asymmetry": 0.68, "isotope": "17O", "quadrupole_coupling_size_MHz": 6.41, "highest_NQR_line_MHz": 1.79}, "O3": {"Vzz_1e21_V_per_m2": -11.7, "asymmetry": 0.73, "isotope": "17O", "quadrupole_coupling_size_MHz": 7.22, "highest_NQR_line_MHz": 2.0}, "O4": {"Vzz_1e21_V_per_m2": -10.4, "asymmetry": 0.48, "isotope": "17O", "quadrupole_coupling_size_MHz": 6.45, "highest_NQR_line_MHz": 1.86}, "O5": {"Vzz_1e21_V_per_m2": -0.2, "asymmetry": 1.0, "isotope": "17O", "quadrupole_coupling_size_MHz": 0.125, "highest_NQR_line_MHz": 0.033}, "O6": {"Vzz_1e21_V_per_m2": 0.39, "asymmetry": 0.71, "isotope": "17O", "quadrupole_coupling_size_MHz": 0.24, "highest_NQR_line_MHz": 0.067}}}, "structure": {"cell": {"a": 5.401, "b": 8.848, "c": 9.219, "alpha": 86.93, "beta": 80.75, "gamma": 79.88}, "sites": [["U", "2i", 0.0612, 0.013, 0.2691], ["H", "2i", 0.0354, 0.4939, 0.8326], ["H", "2i", 0.1089, 0.4169, 0.5998], ["H", "2i", 0.2143, 0.5866, 0.9313], ["H", "2i", 0.3402, 0.532, 0.3752], ["H", "2i", 0.3705, 0.334, 0.0549], ["H", "2i", 0.3764, 0.2797, 0.6169], ["H", "2i", 0.4569, 0.3327, 0.8617], ["H", "2i", 0.3983, 0.6162, 0.6225], ["C", "2i", 0.1101, 0.4903, 0.9363], ["C", "2i", 0.1759, 0.2011, 0.9425], ["C", "2i", 0.1862, 0.2422, 0.4462], ["C", "2i", 0.2956, 0.341, 0.9513], ["C", "2i", 0.2777, 0.35, 0.5358], ["C", "2i", 0.4468, 0.4538, 0.4486], ["O", "2i", 0.0491, 0.1936, 0.8399], ["O", "2i", 0.0926, 0.127, 0.5109], ["O", "2i", 0.206, 0.094, 0.0379], ["O", "2i", 0.197, 0.2572, 0.3099], ["O", "2i", 0.2436, 0.8757, 0.7356], ["O", "2i", 0.366, 0.9016, 0.2779]], "relaxed_in": "r²SCAN+rVV10", "starting_structure": "a measured one from the Crystallography Open Database"}, "ground_state": {"method": "r²SCAN+rVV10", "program": "dft", "energy_above_hull_meV_per_atom": 131, "magnetic_order": "none"}, "notes_on_the_results": {"notes": ["Where the asymmetry is near 1, Vzz's sign and axis say little."]}, "run_times": {"this_property": ["r²SCAN+rVV10 single point with electric field gradients (42 atoms, 96 k-points, 800 eV cutoff): 79 s on 16 vCPUs (AMD EPYC)."]}}